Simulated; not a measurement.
{"title": "C₂H₅* + H* → C₂H₆(g), at two top atoms that face each other across a trough (Al–C₂H₅ and N–H) on AlN(10-10)", "sort": "recombinative desorption", "process": "epitaxy on AlN from the vapour, or its doping, pretreatment or contamination", "equation": "C₂H₅* + H* → C₂H₆(g)", "surface": "AlN(10-10): the unreconstructed m-plane. It is clean but for the reacting site. The site is two top atoms that face each other across a trough (Al and N), of which the first bears C₂H₅ and the second H. In the equation, * marks a group on the surface.", "series": [{"series": "recombinative desorption, as the reaction changes (crystal: AlN; face: (10-10); cover of the other sites: none; site: two top atoms that face each other across a trough)", "what_changes": "the reaction", "here": "C₂H₅* + H* → C₂H₆(g), at two top atoms that face each other across a trough (Al–C₂H₅ and N–H)"}, {"series": "recombinative desorption, as the site changes (reaction: C₂H₅* + H* → C₂H₆(g); crystal: AlN; face: (10-10); cover of the other sites: none)", "what_changes": "the site", "here": "at two top atoms that face each other across a trough (Al–C₂H₅ and N–H)"}, {"series": "recombinative desorption, as the crystal changes (reaction: C₂H₅* + H* → C₂H₆(g); face: (10-10); cover of the other sites: none; site: two top atoms that face each other across a trough)", "what_changes": "the crystal", "here": "AlN, at two top atoms that face each other across a trough (Al–C₂H₅ and N–H)"}], "method": {"slab": "The slab has 6 atomic layers, and was built at the bulk's r²SCAN+rVV10 lattice constants. Its lowest two layers are held, as is the underside's ending of H. The top's reconstruction and cover were chosen, and weren't tested against others. For this record DFT relaxed all but the 48 held atoms of the slab's 120 (Al₄₈C₂H₂₂N₄₈), in a periodic cell of 12.42 by 9.95 Å at 90° (1.23 nm²) that is 25 Å high. Any DFT that went into making the slab beforehand, as for its lattice constants, was done in our DFT code, another plane-wave PAW code.", "dft": "Plane-wave PAW DFT in VASP 6.6.1, with a cutoff of 500 eV, a 2×2 mesh of k-points shifted from Γ by 0.5 and 0.5 of a step, Gaussian smearing of 0.02 eV and a dipole correction. Each gas is one molecule in a box, at the same cutoff. The PAW datasets are VASP's Al, C_GW_new, H_GW and N_GW_new, whose projectors are applied in real space on slabs. Structures were converged on r²SCAN+rVV10's own forces, to 0.03 eV/Å unless a doubt says otherwise, by our optimiser, in which a learned potential only chooses the next point. Each energy is then a single point from a fresh start, with its total moment held at a whole number. Where a closed shell on a slab had orbitals that polarise easily, or a narrow gap, a start with opposed moments was tried too, and a triplet if that won, if the gap was narrow or, in r²SCAN+rVV10, if one atom had filled and empty levels close together. A molecule with a small gap was tried at other total moments. Other methods began from r²SCAN+rVV10's moments, and on a slab kept an open shell's total. The lowest state is given, and that search can miss a lower one. The values in HSE06-D3(BJ), rev-vdW-DF2 and RPBE are such single points on r²SCAN+rVV10's structures, and not those methods' own minima or saddles. RPBE has no dispersion term, so can put a state that dispersion binds, as it does a large adsorbed molecule, far too high. Short launches in RPBE start each run, seed its spins, and print the charges of r²SCAN+rVV10's orbitals, which they then hold still. Their energies and forces, of which VASP can warn, aren't used.", "search": "Paths were searched with the potential PET-MAD (PET-MAD-S 1.6, learned from r²SCAN without spin), with D3(BJ) added. From 1 choice of reacting atoms it relaxed 101 poses with the bonds half made, tried to climb from 7 of them to saddles, and drove the bonds from 10 other starts, and found 17 paths, repeats included. 2 of the lowest paths were then tried in DFT. The record gives one that runs downhill from the gas if there is one, and otherwise the lowest, preferring those without side reactions. Each saddle has a negative curvature in DFT, and was followed down on both sides. A lower path, or another reaction altogether, may exist.", "zero_point_terms": "They are harmonic, from the vibrations of 16 atoms at and around the reacting bonds, with all the others held. Each is for r²SCAN+rVV10's own states, and needn't suit a method whose value is between others. DFT's are from central differences of 0.03 Å, which soften the turning of an X–H, so that a free H₂'s or HF's reads up to about 200i cm⁻¹. "}, "known_errors": ["This sort of step missed our check against measurements. Against 6 measured barriers to the desorption of H₂ from Si, Ge and diamond, and of HCl and HBr from Ge, with zero-point terms added and the lowest of our mechanisms for each, r²SCAN+rVV10 was off by 0.33 eV on average (15% of their mean size), and too high in 4. On the same structures the error was 0.34 eV (15%) in HSE06-D3(BJ), 0.43 eV (19%) in rev-vdW-DF2, 0.49 eV (21%) in RPBE. Of 8 differences over 0.3 eV between those cases, r²SCAN+rVV10 had the right sign in 8, and was off by 0.63 eV (39%) on average. Most of the references rest on desorption peaks with an assumed prefactor, and are uncertain by about 15%. The largest misses, on diamond, are each for one mechanism. These checks, and any counts of repeated searches, are from calculations in our DFT code, another code. On our DFT code's structures for 81 cases, VASP's barriers and energies differed from that code's by a mean 0.016 eV in r²SCAN+rVV10 (1.4% of their mean size), by 0.009 eV or less in HSE06-D3(BJ) and RPBE (under 1%), and by 0.031 eV in rev-vdW-DF2 (3%). In the 38 quickest of 64 cases that were repeated whole, r²SCAN+rVV10's values differed by a median 0.013 eV (1%). But three of those searches ended with another path or site, and had values up to fourfold, or 1.5 eV, apart.", "In 94 random steps of this kind, a second search with two to four times the tries found a path more than 0.1 eV lower, or one with no barrier, in 6, where barriers averaged 1.0 eV. Six slower ones hadn't ended, and neither search can find a mechanism that wasn't among its routes.", "In our DFT code, a finer k-mesh moved barriers and reaction energies by under 0.01 eV on average (under 1%), and by 0.17 eV at most.", "Energies are electronic ones, extrapolated to no smearing, with no zero-point, thermal or entropy terms and no spin–orbit coupling. They hold for this slab and coverage, and the slab's size wasn't varied for this case."], "reacting_bonds": {"site_and_mechanism": "the two groups join and leave", "bonds_to_form": ["C114–H113"], "bonds_to_break": ["Al2–C114", "N14–H113"]}, "outcome": "One saddle was found on the path. After that the atoms had to be dragged into the product's bonding, and fell out of it when they were let go, so the path's end is no minimum. The path's largest rise is from the path's start to the products apart.", "values": [{"quantity": "barrier, for a part of the step", "definition": "The energy of the saddle less that of the path's start. In RPBE, another of the path's saddles or minima gives a larger value, which is the one given.", "eV": {"r²SCAN+rVV10": 1.16, "HSE06-D3(BJ)": 1.22, "rev-vdW-DF2": 1.11, "RPBE": 1.2}, "agreement": "The slab's 3 methods with dispersion span 0.11 eV, or 9% of r²SCAN+rVV10's value.", "zero_point_term_to_add_eV": {"r²SCAN+rVV10": -0.1}}, {"quantity": "largest rise", "definition": "Each method's own largest rise from one state to a later one, between the reactants and the products, among the states that it calculated. In r²SCAN+rVV10 it's from the path's start to the products apart.", "eV": {"r²SCAN+rVV10": 1.21, "HSE06-D3(BJ)": 1.3, "rev-vdW-DF2": 1.11, "RPBE": 1.2}, "agreement": "The slab's 3 methods with dispersion span 0.19 eV, or 16% of r²SCAN+rVV10's value.", "zero_point_term_to_add_eV": {"r²SCAN+rVV10": 0.0}}, {"quantity": "reaction energy"}], "notes": ["Where two minima follow each other on the path, the saddle between them wasn't located. They can differ in conformation or in bonding.", "No rate is given, since the barrier or the vibrations that were calculated don't support one.", "HSE06-D3(BJ)'s exact exchange is on VASP's coarser grid (PRECFOCK = Fast). "], "states": {"about": "All of these are r²SCAN+rVV10's, unless a key names another method. An atom's number is its place in the cell, and a bonded neighbour is any atom within about 1.3 times the sum of the covalent radii, which at a saddle can be a mere contact. Energies count from the surface before the step, with any arriving gas far away. An imaginary wavenumber is from DFT's curvature along a direction that the optimiser's model gave, so its size is roughly a lower limit. A slab's gap and edges are those of the whole thin slab at its k-points, surface states and underside included, so they aren't the material's own. Those points omit Γ, so they can overstate even the slab's gap, and serve only to compare states. Where a molecule has no bound empty level, its LUMO is a state of its box. The dipole is the whole cell's, and is positive where its positive end is on top. Bader's charges are from VASP's smooth valence density, in basins that critic2 found, and in tests lay up to 0.23 e from those of our DFT code (about 6% of Si's, and 10% of H's). ", "in_order": [{"state": "the surface before the step", "is": "a minimum", "energy_eV": 0.0, "lengths_Å": {"C114–H113": 2.51, "Al2–C114": 1.99, "N14–H113": 1.02}, "bonded_neighbours_Å": {"Al2": "N6 1.84, N22 1.96, N23 1.96, C114 1.99", "N14": "H113 1.02, Al10 1.86, Al19 1.93, Al18 1.93", "H113": "N14 1.02", "C114": "H119 1.10, H120 1.10, C115 1.54, Al2 1.99"}, "bader_charges_e": {"Al2": 2.37, "N14": -2.07, "H113": 0.46, "C114": -0.55}, "gap_eV": {"r²SCAN+rVV10": 2.68, "HSE06-D3(BJ)": 3.42}, "band_edges_from_the_vacuum_eV": {"r²SCAN+rVV10": {"highest_filled": -5.41, "lowest_empty": -2.73}, "HSE06-D3(BJ)": {"highest_filled": -5.89, "lowest_empty": -2.47}}, "dipole_e_Å": 0.89}, {"state": "the path's start", "is": "a minimum", "energy_eV": -0.11, "lengths_Å": {"C114–H113": 2.61, "Al2–C114": 2.0, "N14–H113": 1.02}, "bonded_neighbours_Å": {"Al2": "N6 1.84, N22 1.95, N23 1.95, C114 2.00", "N14": "H113 1.02, Al10 1.85, Al19 1.93, Al18 1.94", "H113": "N14 1.02", "C114": "H120 1.10, H119 1.10, C115 1.54, Al2 2.00"}, "bader_charges_e": {"Al2": 2.37, "N14": -2.06, "H113": 0.45, "C114": -0.52}, "gap_eV": {"r²SCAN+rVV10": 2.67, "HSE06-D3(BJ)": 3.39}, "dipole_e_Å": 1.06}, {"state": "the saddle", "is": "a saddle", "energy_eV": 1.05, "lengths_Å": {"C114–H113": 1.39, "Al2–C114": 2.14, "N14–H113": 1.41}, "angles_deg": {"Al2–C114–H113": 73, "N14–H113–C114": 174}, "imaginary_wavenumber_per_cm": 1307, "bonded_neighbours_Å": {"Al2": "N6 1.80, N23 1.89, N22 1.89, C114 2.14", "N14": "Al10 1.80, Al18 1.88, Al19 1.88", "H113": "C114 1.39", "C114": "H119 1.10, H120 1.11, H113 1.39, C115 1.53, Al2 2.14"}, "bader_charges_e": {"Al2": 2.39, "N14": -2.2, "H113": 0.35, "C114": -0.46}, "gap_eV": {"r²SCAN+rVV10": 3.02, "HSE06-D3(BJ)": 3.78}, "dipole_e_Å": 1.16}, {"state": "intermediate 1", "is": "a minimum", "energy_eV": 0.57, "lengths_Å": {"C114–H113": 1.11, "Al2–C114": 2.5, "N14–H113": 2.29}}, {"state": "the path's end", "is": "no minimum, but the point to which the atoms were dragged", "energy_eV": 0.93, "lengths_Å": {"C114–H113": 1.1, "Al2–C114": 4.02, "N14–H113": 3.39}}, {"state": "the surface after the step", "is": "a minimum", "bonded_neighbours_Å": {"Al2": "N6 1.76, N22 1.84, N23 1.84", "N14": "Al10 1.76, Al19 1.83, Al18 1.83"}, "bader_charges_e": {"Al2": 2.33, "N14": -2.32}, "gap_eV": {"r²SCAN+rVV10": 3.42, "HSE06-D3(BJ)": 4.17}, "band_edges_from_the_vacuum_eV": {"r²SCAN+rVV10": {"highest_filled": -5.84, "lowest_empty": -2.42}, "HSE06-D3(BJ)": {"highest_filled": -6.33, "lowest_empty": -2.16}}, "dipole_e_Å": 0.96}, {"state": "the leaving gas", "is": "a molecule of C₂H₆", "lengths_Å": {"C114–H113": 1.09}, "bonded_neighbours_Å": {"H113": "C114 1.09", "C114": "H120 1.09, H113 1.09, H119 1.09, C115 1.52"}, "bader_charges_e": {"H113": 0.01, "C114": 0.07}, "homo_lumo_gap_eV": {"r²SCAN+rVV10": 8.33, "HSE06-D3(BJ)": 8.75}}]}, "structures": {"about": "Positions in Å of the reacting groups and the atoms that hold them, with the vacuum along +z. The slab is periodic in its plane, so two bonded atoms may be printed a cell apart. The minima and saddles are r²SCAN+rVV10's.", "the path's start": "Al2 4.64 2.60 13.87; N6 4.65 4.43 13.69; Al10 4.65 -2.57 13.50; N14 4.65 -0.73 13.75; Al18 3.06 -0.01 12.91; Al19 6.25 -0.02 12.92; N22 3.13 1.86 12.88; N23 6.17 1.86 12.92; H113 4.64 -0.38 14.71; C114 4.32 1.99 15.75; C115 2.82 2.08 16.06; H116 2.56 1.88 17.11; H117 2.43 3.08 15.85; H118 2.24 1.32 15.50; H119 4.70 1.01 16.07; H120 4.84 2.71 16.40", "the saddle": "Al2 4.66 2.49 13.73; N6 4.65 4.29 13.74; Al10 4.65 -2.35 13.53; N14 4.65 -0.57 13.75; Al18 3.06 -0.03 12.90; Al19 6.25 -0.03 12.91; N22 3.10 1.85 12.86; N23 6.21 1.85 12.86; H113 4.66 0.52 14.64; C114 4.60 1.51 15.62; C115 3.18 1.63 16.18; H116 3.15 1.67 17.27; H117 2.70 2.57 15.85; H118 2.56 0.79 15.86; H119 5.19 0.79 16.21; H120 5.16 2.45 15.82", "the surface after the step": "Al2 4.66 2.59 13.52; N6 4.66 4.34 13.72; Al10 4.66 -2.38 13.52; N14 4.66 -0.64 13.72; Al18 3.10 -0.05 12.96; Al19 6.21 -0.05 12.96; N22 3.10 1.85 12.88; N23 6.21 1.85 12.88"}, "run_times": ["relaxations with the learned potential PET-MAD and D3(BJ) (120 atoms): 32 s on 8 vCPUs (AMD EPYC).", "search for the step's paths with the learned potential PET-MAD and D3(BJ) (120 atoms): 1,215 s on 16 vCPUs (AMD EPYC).", "r²SCAN+rVV10 relaxation in VASP, with the learned potential PET-MAD choosing the steps, 3 runs (112 to 120 atoms): 354 to 497 s each on 32 vCPUs (AMD EPYC, Intel Xeon).", "r²SCAN+rVV10 single point in VASP, after a rough start in RPBE, 8 runs (112 to 120 atoms): 308 to 894 s each on 32 vCPUs (AMD EPYC, Intel Xeon).", "r²SCAN+rVV10 search for saddles and their ends in VASP, with the learned potential PET-MAD choosing the steps (120 atoms): 10,596 s on 32 vCPUs (AMD EPYC).", "r²SCAN+rVV10 relaxation of a molecule in VASP, with the learned potential PET-MAD choosing the steps (8 atoms): 82 s on 8 vCPUs (Intel Xeon).", "r²SCAN+rVV10 single point of a molecule in VASP, after a rough start in RPBE (8 atoms): 80 s on 8 vCPUs (Intel Xeon).", "rev-vdW-DF2 single point of a molecule in VASP, after a rough start in RPBE (8 atoms): 46 s on 8 vCPUs (Intel Xeon).", "RPBE single point of a molecule in VASP, after a rough start in RPBE (8 atoms): 27 s on 8 vCPUs (Intel Xeon).", "HSE06-D3(BJ) single point of a molecule in VASP, after a rough start in RPBE (8 atoms): 32 s on 8 vCPUs (Intel Xeon).", "rev-vdW-DF2 single point in VASP, after a rough start in RPBE, 4 runs (112 to 120 atoms): 285 to 423 s each on 16 vCPUs (AMD EPYC, Intel Xeon).", "RPBE single point in VASP, after a rough start in RPBE, 4 runs (112 to 120 atoms): 200 to 279 s each on 16 vCPUs (AMD EPYC, Intel Xeon).", "HSE06-D3(BJ) single point in VASP, after a rough start in RPBE, 4 runs (112 to 120 atoms): 1,187 to 1,783 s each on 32 vCPUs (AMD EPYC, Intel Xeon).", "r²SCAN+rVV10 force constants by finite differences in VASP, 4 runs (112 to 120 atoms): 6,018 to 14,679 s each on 32 vCPUs (AMD EPYC, Intel Xeon).", "r²SCAN+rVV10 force constants by finite differences in VASP (8 atoms): 1,264 s on 8 vCPUs (Intel Xeon)."]}